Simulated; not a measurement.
{"formula": "Sr3Mg2Zn", "space_group": "P4/mmm", "property": "orbital make-up of the electronic states", "method": {"name": "r²SCAN, with Löwdin's projections of the states", "program": "our DFT code", "known_error": "In our tests on 61 crystals, our DFT code and VASP agreed within 0.05 eV on a centre and 1 point on a share nine times in ten, but another choice of orbitals often changes a share by 10 to 60% of itself, and typically moves a centre by 0.1 eV, or by 0.3 for an early metal's d and 0.7 for a metal's p."}, "notes": ["Our DFT code projects the states on free atoms' orbitals, made orthogonal by Löwdin's method, and our own script averages over energy, so counts and shares are approximate.", "A shell's centre is the mean energy of the middle 80% of its filled states, over all its element's atoms, and its marks are the means around their 10% and 90% points. Its count includes its share of the bonds, so a formally empty shell has one too.", "In our tests against measurement (in arXiv:1505.05245 and arXiv:2007.11150), r²SCAN put the d states of Zn and Cd 1.6 to 3.2 eV too high.", "Energies are from the Fermi level, and states are counted down to −17 eV. A shell may have gaps between its marks, so its centre is a mean and needn't be a level. Weight in a distant band can pull a mark far out, and the centre too.", "Densities of states are of both spins, and are converged to about 5%, except beside narrow peaks and in dips. Those at the Fermi level are averaged over about 0.1 eV, so beside a steep edge they take in its tail.", "The empty d shell of Sr is projected on for the shares, and not for the counts.", "The d shell of Sr is wide enough to take in part of the neighbours' states, so its weight at the Fermi level can be too high."], "caution": "Some of these results are doubtful; see the notes after them.", "structure": {"cell": {"a": 4.002, "c": 12.805}, "sites": [["Sr", "1a", 0, 0, 0], ["Sr", "2g", 0, 0, 0.3531], ["Mg", "2h", 0.5, 0.5, 0.1741], ["Zn", "1d", 0.5, 0.5, 0.5]], "relaxed_in": "r²SCAN", "starting_structure": "a calculated one from the Alexandria database"}, "values": {"filled_shells": {"Zn 3d": {"electrons_per_atom": 10.0, "centre_eV": -7.12, "lower_mark_eV": -7.2, "upper_mark_eV": -7.1}}, "states_at_the_fermi_level_per_eV_per_atom": 0.79, "mean_states_per_eV_per_atom_in_ranges_from_the_fermi_level": {"−1.5 to 0 eV": 0.62, "−0.3 to 0 eV": 0.82, "0 to 0.3 eV": 0.75, "0 to 1.5 eV": 0.64}, "shares_at_the_fermi_level_percent": {"Sr 4d": 60, "the rest": 40}, "states_at_the_fermi_level_per_eV_per_atom_of_its_element": {"Sr 4d": 0.95, "Zn 3d": 0.005}}, "ground_state": {"method": "r²SCAN", "program": "our DFT code", "energy_above_hull_meV_per_atom": 42, "magnetic_order": "none"}, "notes_on_the_results": {"notes": ["Within 1.5 eV of the Fermi level the density of states, per eV and atom and averaged over about 0.1 eV, is highest (1.04) at −0.40 eV. It stays above half of that from −0.78 to +1.03 eV. Within 1.5 eV of the Fermi level it is lowest (0.28) at the lower end of that range.", "The rest of the states lies in shells that aren't named, such as most elements' outer s, or in no orbital, as between the atoms. At the Fermi level it is so large that the named shells are a poor description. Most metals' empty p shells aren't projected on, so their neighbours' counts and shares take in part of that weight."]}, "run_times": {"this_property": ["Our DFT code, r²SCAN single point with density of states, 2 runs (6 atoms, 243 k-points, 1,280-point k-mesh for the density of states): 26 to 27 s each on 4 vCPUs (AMD EPYC).", "Of these, the runs added for the analysis of the shells (methods run: r²SCAN) used 1.7 vCPU-minutes.", "Of these, the runs added for the analysis of the Fermi level (methods run: r²SCAN) used 1.8 vCPU-minutes.", "A calculation may also rest on runs that weren't added for it."]}}